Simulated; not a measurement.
{"formula": "CeNiNpO6", "space_group": "P-31c", "property": "relaxed structure and formation energy", "method": {"name": "r²SCAN+U (U = 1 eV on Ce, 2.4 eV on Ni and 1 eV on Np)", "program": "dft", "known_error": "On 18 oxides and halides of Np and Pu in our tests, each left out of the fit of its elements' energies, it missed measured formation enthalpies by 0.04 eV per atom on average, but, partly against estimated enthalpies, it put some halides 0.05 to 0.27 too low."}, "notes": ["A learned potential took the relaxation's first steps, and DFT finished it. No distortion of lower symmetry was looked for, except any that an order of spins or orbitals brings, so the crystal may be unstable against one.", "The values with spin–orbit coupling rest on a further run, with no atom moved and the spins started along c. All the others leave it out.", "The hull is built from a list of measured and predicted phases of these elements, in the same method. Most of those were relaxed by a learned potential and then loosely by DFT, which in a few left the potential's cell as it was.", "The energies of the metals with a U, and of O₂, F₂ and Cl₂, each have a shift that is fitted to measured formation enthalpies.", "The formation energy is relative to Ce's fitted energy, Ni's fitted energy, Np's fitted energy and O₂'s fitted energy.", "Our list of phases has no other structure of this formula, so none was compared.", "The moments on neptunium are the spins alone, without the orbital moment, which opposes the spin and is usually as large or larger. The real moments on neptunium, and their order, may be quite different, or they may vanish.", "Neptunium has no stable isotope, so this crystal is radioactive.", "The formation energy isn't corrected for spin–orbit coupling.", "In our tests on oxides, the gap in r²SCAN with a U missed measured ones by 0.5 eV on average, and was about as often too wide as too narrow.", "With spin–orbit coupling a gap in r²SCAN+U is usually too narrow, so it needn't be nearer the real one than the gap without.", "r²SCAN+U can choose the wrong magnetic order, or give one to a crystal that really has none."], "caution": "Some of these results are doubtful; see the notes after them.", "values": {"formation_energy_eV_per_atom": -2.755, "energy_above_hull_meV_per_atom": 54, "band_gap_eV": 1.69, "gap_is_direct": true, "least_direct_gap_eV": 1.69, "density_g_per_cm3": 7.32, "volume_Å3_per_atom": 13.4, "magnetic_order": "ferrimagnetic", "kind_of_order_is_decided_in_this_method": false, "net_moment_μB_per_formula_unit": 1.0, "band_gap_with_spin_orbit_eV": 1.48, "dimensions_of_bonding": 3, "is_polar": false, "nearest_neighbours_Å": {"Np–O": 2.06, "Ni–O": 2.07, "Ce–O": 2.28}, "neighbours": {"Ce": "6 O at 2.28 Å [CeO₆ octahedron]", "Ni": "6 O at 2.07 Å [NiO₆ octahedron, angles 85 to 93°]", "Np": "6 O at 2.06 Å [NpO₆ octahedron, angles 86 to 92°]", "O": "1 Np at 2.06 Å, 1 Ni at 2.07 Å and 1 Ce at 2.28 Å"}, "shortest_distances_of_other_pairs_Å": {"Ni–Np": 3.04, "Ce–Ni": 3.94, "Ce–Np": 3.94}, "lowest_mixture_of_other_formulas": [{"formula": "NiNpO4", "space_group": "P2_1/c", "share_of_atoms": 0.667, "formation_energy_eV_per_atom": -2.33, "structure_is_from": "Alexandria"}, {"formula": "CeO2", "space_group": "Fm-3m", "share_of_atoms": 0.333, "formation_energy_eV_per_atom": -3.768, "structure_is_from": "the Materials Project"}], "energy_above_that_mixture_meV_per_atom": 54}, "structure": {"cell": {"a": 5.268, "c": 10.033}, "sites": [["Ce", "2b", 0, 0, 0], ["Ni", "2c", "1/3", "2/3", 0.25], ["Np", "2d", "2/3", "1/3", 0.25], ["O", "12i", 0.0012, 0.3464, 0.6362]], "relaxed_in": "r²SCAN+U (U = 1 eV on Ce, 2.4 eV on Ni and 1 eV on Np)", "before_relaxation": {"source": "a calculated one from the Alexandria database", "space_group": "P-31c", "cell": {"a": 5.317, "c": 10.061}, "sites": [["Ce", "2b", 0, 0, 0], ["Ni", "2c", "1/3", "2/3", 0.25], ["Np", "2d", "2/3", "1/3", 0.25], ["O", "12i", 0.0036, 0.3472, 0.6361]]}}, "notes_on_the_results": {"notes": ["Through its 6 O, Ce shares corners with 6 Ni and 6 Np. Through its 6 O, Ni shares edges with 3 Np, and corners with 6 Ce. Through its 6 O, Np shares edges with 3 Ni, and corners with 6 Ce.", "The magnetic order is undecided, since the lowest states are too close to rank with confidence.", "The gap depends on the order: in r²SCAN+U and on the same k-points, another state, with opposed spins and no net moment, has a gap that is 0.05 eV wider.", "Occupations of the f and d shells' natural orbitals, out of 1 for each spin, with U = 1 eV on Ce and 2.4 eV on Ni and 1 eV on Np: Ce, majority 0.12 × 2, 0.10, 0.04 × 3, 0.00 and minority 0.10 × 2, 0.09, 0.04 × 2, 0.02, 0.00; Ni, majority 0.99 × 5 and minority 0.99 × 3, 0.16 × 2; Np, majority 1.00, 0.37 × 3, 0.13, 0.12 × 2 and minority 0.27, 0.26 × 2, 0.13 × 2, 0.12, 0.00. These 5f orbitals are found without spin–orbit coupling, which would mix them, so the real states are combinations of them.", "The electrons with a U may settle in several states, and this is the lowest that a search found in this cell.", "The band gap is direct, at M. Both edges of the gap belong to the majority spin."]}, "run_times": {"relaxation_and_ground_state": ["The learned potential PET-OMat, first guess at the structure, which DFT may not use (18 atoms): 9 s on 4 vCPUs (AMD EPYC).", "r²SCAN+U single point, 13 runs: from 24 s (18 atoms, 32 k-points, light settings) to 87 s (36 atoms, 16 k-points, spin-polarised, light settings) on 4 vCPUs (Intel Xeon), summing to 11 min.", "r²SCAN+U single point, 10 runs (spin-polarised): from 35 s (18 atoms, 196 k-points) to 69 s (18 atoms, 48 k-points) on 16 vCPUs, summing to 7.8 min.", "r²SCAN+U search for the lowest filling of the orbitals, 2 runs (18 atoms, 12 k-points, spin-polarised, light settings): 23 s to 3.5 min each on 4 vCPUs (Intel Xeon).", "r²SCAN+U relaxation (18 atoms, 48 k-points, spin-polarised, 5 steps): 56 s on 16 vCPUs (Intel Xeon).", "r²SCAN+U single point with band energies, 2 runs (18 atoms, 196 k-points, spin-polarised): 42 s (bands at 37 k-points) and 53 s (bands at 19 k-points) on 16 vCPUs (Intel Xeon).", "r²SCAN+U single point with band energies (18 atoms, 32 k-points, bands at 13 k-points, spin-polarised): 59 s on 4 vCPUs (Intel Xeon).", "r²SCAN+U+SOC single point with band energies, 2 runs (18 atoms, 32 k-points): 1.8 min (bands at 13 k-points) and 11 min (with a search for the band edges over many further k-points) on 16 vCPUs (Intel Xeon).", "Together these used 7.1 vCPU-hours."]}}